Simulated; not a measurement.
{"formula": "LiBa4Pu3O12", "space_group": "C2/m", "property": "electric field gradients and quadrupole couplings", "method": {"name": "r²SCAN+U (U = 1 eV on Pu)", "program": "dft", "known_error": "In our tests on 74 crystals, none a known magnet or with a U, 83 quadrupole couplings lay typically 10% from the measured ones, but small ones can be far off, and in four salts with nearly degenerate d orbitals Fe's Mössbauer splittings were mostly 1.6 to 3 times too large."}, "notes": ["The gradients are for atoms at rest. Vzz is the tensor's principal value of largest size. A coupling is the size of eQVzz/h, for the isotope's tabulated quadrupole moment Q (Stone, IAEA, INDC(NDS)-0833, 2021). A site's number counts its element's sites in the structure's order.", "Spin–orbit coupling is left out, which can move the gradients at and beside Pu. In our tests it moved some heavy elements' by next to nothing, and Bi's in Bi₂Se₃ by over half.", "The gradients are those of the magnetic state, whose order, uneven filling of the orbitals or slight distortion can give a site a gradient or an asymmetry that the structure's symmetry forbids. Where it makes a site's atoms differ, the largest is given. An NQR line leaves out the hyperfine field of that order, which would split it.", "The remaining notes are on the crystal's structure and ground state.", "r²SCAN+U can choose the wrong magnetic order, or give one to a crystal that really has none."], "caution": "Some of these results are doubtful; see the notes after them.", "structure": {"cell": {"a": 8.625, "b": 12.278, "c": 7.475, "beta": 125.13}, "sites": [["Li", "2a", 0, 0, 0], ["Ba", "2c", 0, 0, 0.5], ["Ba", "2d", 0, 0.5, 0.5], ["Ba", "4e", 0.25, 0.25, 0], ["Pu", "2b", 0, 0.5, 0], ["Pu", "4f", 0.25, 0.25, 0.5], ["O", "4h", 0, 0.2195, 0.5], ["O", "4i", 0.2436, 0, 0.9477], ["O", "8j", 0.0868, 0.3732, 0.2462], ["O", "8j", 0.1603, 0.1357, 0.2678]], "relaxed_in": "r²SCAN+U (U = 1 eV on Pu)", "starting_structure": "a calculated one from the Alexandria database"}, "values": {"sites": {"Li": {"Vzz_1e21_V_per_m2": 0.0}, "Ba1": {"Vzz_1e21_V_per_m2": 18.5, "asymmetry": 0.2, "isotope": "137Ba", "quadrupole_coupling_size_MHz": 106, "highest_NQR_line_MHz": 53.2}, "Ba2": {"Vzz_1e21_V_per_m2": -4.78, "asymmetry": 0.05, "isotope": "137Ba", "quadrupole_coupling_size_MHz": 27.3, "highest_NQR_line_MHz": 13.6}, "Ba3": {"Vzz_1e21_V_per_m2": -8.35, "asymmetry": 0.85, "isotope": "137Ba", "quadrupole_coupling_size_MHz": 47.7, "highest_NQR_line_MHz": 26.5}, "Pu1": {"Vzz_1e21_V_per_m2": null}, "Pu2": {"Vzz_1e21_V_per_m2": null}, "O1": {"Vzz_1e21_V_per_m2": 1.47, "asymmetry": 0.83, "isotope": "17O", "quadrupole_coupling_size_MHz": 0.91, "highest_NQR_line_MHz": 0.248}, "O2": {"Vzz_1e21_V_per_m2": 3.01, "asymmetry": 0.16, "isotope": "17O", "quadrupole_coupling_size_MHz": 1.86, "highest_NQR_line_MHz": 0.556}, "O3": {"Vzz_1e21_V_per_m2": 1.75, "asymmetry": 0.2, "isotope": "17O", "quadrupole_coupling_size_MHz": 1.09, "highest_NQR_line_MHz": 0.323}, "O4": {"Vzz_1e21_V_per_m2": 2.79, "asymmetry": 0.18, "isotope": "17O", "quadrupole_coupling_size_MHz": 1.73, "highest_NQR_line_MHz": 0.515}}}, "ground_state": {"method": "r²SCAN+U", "program": "dft", "energy_above_hull_meV_per_atom": 0, "magnetic_order": "ferrimagnetic", "kind_of_order_is_decided_in_this_method": false}, "notes_on_the_results": {"notes": ["In 10²¹ V/m², Vzz comes out as +27.7 (asymmetry 0.85) at Pu1 and −29.8 (asymmetry 0.90) at Pu2. That isn't given as a value, since the f shell may be partly filled, and this calculation can't be relied on for which of its orbitals are filled.", "At Li, Vzz is under 0.005 in size, and is counted as zero.", "Where the asymmetry is near 1, Vzz's sign and axis say little.", "The remaining notes are on the crystal's structure and ground state.", "The crystal's relaxation began in space group Im-3m with 20 atoms in the primitive cell, and didn't keep that symmetry.", "The ground state's moments on plutonium are the spins alone, without the orbital moments that spin–orbit coupling brings. The real moments on plutonium, and their order, may be quite different, or they may vanish.", "The magnetic order is undecided, since most of the net moment is that of Pu spins, alone or in chains or layers, on which the other spins' couplings largely cancel, and no order was obtained that differs only in that these alternate.", "The pattern of the opposed spins is in doubt, since the order that was lowest in rougher runs seems to lack a change of structure by which the ground state gained.", "The electrons with a U may settle in several states, and this is the lowest that a search found in this cell. An order of f orbitals can distort a crystal far more here than it really does."]}, "run_times": {"this_property": ["r²SCAN+U single point with electric field gradients (20 atoms, 108 k-points, spin-polarised): 48 s on 16 vCPUs (AMD EPYC)."]}}